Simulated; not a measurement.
{"material": "amorphous Hf₀.₆P₀.₄O₂.₂ on Si", "family": "amorphous insulators on silicon, germanium and other cubic channels", "design": {"channel": "Si", "host": "Hf", "guest": "P", "share": 0.4, "nitrogen": 0}, "what": "one cell of amorphous Hf₀.₆P₀.₄O₂.₂", "formula": "Hf18O66P12", "method": "Quenched from the melt with the learned potential PET-MAD, which also gave the vibrations, and relaxed with its cell in r²SCAN (our DFT code). The gap with vibrations is from one snapshot, so its difference from the gap at rest is noisy. A gap is at Γ. It passes over one filled level for every 20 anions, and up to as many empty ones that are spread over fewer than ten atoms. The optical permittivity is from r²SCAN in VASP.", "check_against_measurements": {"summary": "This method failed its check, against internal photoemission from one group on 12 channels and photoemission from seven groups on silicon. Between channels, a change in the insulator's conduction edge over the channel's valence edge was 0.68 eV off (root mean square), where 0.5 was allowed and predicting no change gives 0.70. A change of insulator was 0.69 eV off for electrons, against 0.64, and 0.87 for holes, against 0.92. Without silica, both were about twice as far off as predicting no change. Against internal photoemission, the conduction edges of insulators other than silica lay 0.5 eV too low on silicon, on average, and 0.5 eV too high on germanium. Barriers for holes were 0.7 eV too high on average, and Al₂O₃'s and HfO₂'s on silicon 0.9 to 2.3 eV too high. Nine of the alloy channels weren't compared, SiGe among them. The channel's gap, which the barrier for electrons subtracts, is unchecked, as are the density, the permittivity and the bonds.", "properties": {}}, "caveats": ["By our own rule, a cell is partly crystallised if its cations' strongest Bragg peak is over half a perfect crystal's. Glassy ones have 0.15 to 0.4 of it, and some lie between.", "The hybrid's gaps of these glasses can miss those of real films by about 2 eV either way. Silica's is 9.9 eV against a measured 8.9 (Afanas'ev and Stesmans, 2000)."], "quench_ps": 14.1, "partly_crystallised": false, "density_g_cm3": 5.659, "optical_permittivity_zz": 3.085, "gap_ev": {"r2scan": 4.91, "hse06": 6.089, "dielectric_dependent_pbe0": 7.614, "dielectric_dependent_pbe0_with_vibrations": 7.394}, "cations": {"Hf": {"anions_around": 6.056, "median_bond_angstrom": 2.094}, "P": {"anions_around": 4.0, "median_bond_angstrom": 1.534}}, "largest_force_left_ev_angstrom": 0.044, "structure_from_learned_potential": {"lattice_angstrom": [[11.134, 0.0, 0.0], [0.0, 11.134, 0.0], [0.0, 0.0, 11.134]], "sites_fractional": [["Hf", 0.2433, 0.6504, 0.1054], ["O", 0.2403, 0.3352, 0.2148], ["O", 0.0777, 0.3571, 0.9908], ["O", 0.629, 0.4563, 0.6923], ["Hf", 0.1256, 0.0504, 0.9411], ["P", 0.8462, 0.1454, 0.0923], ["P", 0.0259, 0.062, 0.3754], ["Hf", 0.2839, 0.0913, 0.5509], ["O", 0.6525, 0.144, 0.3739], ["O", 0.7012, 0.542, 0.4873], ["O", 0.1729, 0.4596, 0.4995], ["P", 0.6091, 0.1187, 0.508], ["O", 0.8778, 0.275, 0.1193], ["O", 0.8215, 0.7473, 0.9377], ["O", 0.158, 0.0336, 0.4102], ["P", 0.3915, 0.1413, 0.7797], ["P", 0.4007, 0.6597, 0.364], ["O", 0.2464, 0.2338, 0.4557], ["Hf", 0.7134, 0.8415, 0.6388], ["O", 0.5584, 0.1139, 0.1697], ["O", 0.6592, 0.9994, 0.5496], ["O", 0.344, 0.4829, 0.7729], ["O", 0.8379, 0.4502, 0.6425], ["O", 0.1648, 0.6268, 0.9513], ["O", 0.2424, 0.7073, 0.6758], ["Hf", 0.0156, 0.4119, 0.5888], ["O", 0.1524, 0.0389, 0.661], ["O", 0.0344, 0.4341, 0.2213], ["P", 0.9555, 0.4837, 0.3194], ["Hf", 0.8089, 0.9451, 0.8976], ["Hf", 0.1681, 0.6451, 0.5144], ["O", 0.0907, 0.4044, 0.7738], ["O", 0.7827, 0.0957, 0.2093], ["O", 0.0245, 0.1808, 0.3087], ["Hf", 0.4584, 0.3775, 0.6934], ["Hf", 0.3901, 0.0993, 0.089], ["O", 0.9776, 0.0932, 0.0738], ["Hf", 0.3897, 0.825, 0.6427], ["O", 0.1184, 0.7947, 0.4352], ["O", 0.3303, 0.0116, 0.2262], ["Hf", 0.9822, 0.7782, 0.3057], ["O", 0.7101, 0.6936, 0.143], ["O", 0.7464, 0.6566, 0.6741], ["O", 0.3989, 0.8082, 0.8281], ["O", 0.4003, 0.0219, 0.7085], ["O", 0.4525, 0.9541, 0.9944], ["P", 0.0289, 0.321, 0.8693], ["O", 0.0577, 0.5845, 0.647], ["O", 0.1948, 0.1401, 0.0833], ["O", 0.8186, 0.0988, 0.7578], ["O", 0.3319, 0.9195, 0.4968], ["O", 0.5068, 0.2155, 0.7987], ["P", 0.8079, 0.7639, 0.0728], ["O", 0.4742, 0.1315, 0.5079], ["P", 0.6499, 0.0582, 0.2562], ["Hf", 0.3103, 0.3818, 0.4024], ["O", 0.9884, 0.965, 0.8598], ["O", 0.3182, 0.1227, 0.8945], ["O", 0.3411, 0.4959, 0.0925], ["O", 0.8876, 0.8868, 0.6501], ["O", 0.5457, 0.7811, 0.5998], ["O", 0.7708, 0.1127, 0.9843], ["O", 0.019, 0.5998, 0.3697], ["O", 0.82, 0.7563, 0.3811], ["O", 0.4058, 0.2828, 0.0646], ["P", 0.367, 0.8559, 0.9509], ["O", 0.3913, 0.7775, 0.296], ["Hf", 0.0701, 0.2614, 0.1519], ["Hf", 0.2529, 0.8931, 0.3259], ["Hf", 0.7075, 0.639, 0.3212], ["O", 0.9427, 0.3971, 0.4249], ["Hf", 0.1916, 0.5715, 0.7875], ["O", 0.9931, 0.9583, 0.2898], ["O", 0.3722, 0.7503, 0.0408], ["O", 0.8929, 0.3318, 0.8568], ["P", 0.7251, 0.5338, 0.6211], ["O", 0.4424, 0.3822, 0.2658], ["O", 0.0699, 0.1921, 0.84], ["P", 0.3624, 0.3749, 0.1546], ["O", 0.3595, 0.6765, 0.4969], ["O", 0.5253, 0.611, 0.3461], ["O", 0.6751, 0.8965, 0.7965], ["O", 0.4293, 0.4072, 0.5284], ["O", 0.2358, 0.9046, 0.9547], ["O", 0.8306, 0.5171, 0.2735], ["Hf", 0.7939, 0.263, 0.7101], ["O", 0.3237, 0.2278, 0.6908], ["O", 0.9279, 0.7357, 0.1394], ["Hf", 0.9736, 0.0385, 0.6704], ["O", 0.7844, 0.901, 0.0775], ["O", 0.2962, 0.5763, 0.3195], ["O", 0.1606, 0.7745, 0.2086], ["O", 0.6668, 0.2228, 0.5819], ["O", 0.9481, 0.0602, 0.4857], ["O", 0.9515, 0.2459, 0.632], ["O", 0.6378, 0.9319, 0.2889]]}, "structure_after_r2scan": {"lattice_angstrom": [[10.849, -0.466, 0.137], [-0.466, 11.25, -0.059], [0.137, -0.059, 11.178]], "sites_fractional": [["Hf", 0.2429, 0.6479, 0.1118], ["O", 0.2481, 0.324, 0.213], ["O", 0.0723, 0.3627, 0.9925], ["O", 0.6013, 0.4893, 0.6898], ["Hf", 0.1519, 0.0559, 0.8963], ["P", 0.8449, 0.1273, 0.0963], ["P", 0.0468, 0.0667, 0.3812], ["Hf", 0.3033, 0.095, 0.562], ["O", 0.6722, 0.1469, 0.3746], ["O", 0.6961, 0.5192, 0.4793], ["O", 0.1539, 0.4605, 0.4995], ["P", 0.6197, 0.1174, 0.505], ["O", 0.876, 0.2582, 0.1265], ["O", 0.8301, 0.7362, 0.9366], ["O", 0.1769, 0.0387, 0.4234], ["P", 0.4477, 0.1411, 0.7811], ["P", 0.3928, 0.6677, 0.3643], ["O", 0.2573, 0.2453, 0.4924], ["Hf", 0.7193, 0.8382, 0.6234], ["O", 0.5601, 0.1268, 0.1775], ["O", 0.6595, 0.9996, 0.5478], ["O", 0.3135, 0.5076, 0.7592], ["O", 0.8111, 0.4424, 0.6526], ["O", 0.1559, 0.6266, 0.9628], ["O", 0.2257, 0.7204, 0.6775], ["Hf", 0.9872, 0.4064, 0.5937], ["O", 0.1707, 0.0587, 0.6982], ["O", 0.0454, 0.4226, 0.2326], ["P", 0.9515, 0.4712, 0.3184], ["Hf", 0.8093, 0.9278, 0.9014], ["Hf", 0.1501, 0.6463, 0.5153], ["O", 0.0683, 0.4133, 0.7775], ["O", 0.7777, 0.0675, 0.2094], ["O", 0.0583, 0.1772, 0.3048], ["Hf", 0.4306, 0.4194, 0.6708], ["Hf", 0.3946, 0.1085, 0.0844], ["O", 0.9753, 0.0822, 0.0819], ["Hf", 0.3913, 0.8262, 0.642], ["O", 0.114, 0.7957, 0.4374], ["O", 0.3143, 0.0166, 0.214], ["Hf", 0.9792, 0.774, 0.3064], ["O", 0.7049, 0.6606, 0.1347], ["O", 0.7625, 0.6604, 0.6433], ["O", 0.4083, 0.8137, 0.8268], ["O", 0.4271, 0.0261, 0.7052], ["O", 0.4632, 0.9643, 0.9946], ["P", 0.0151, 0.3232, 0.8751], ["O", 0.0347, 0.5838, 0.6476], ["O", 0.2012, 0.1474, 0.0504], ["O", 0.812, 0.077, 0.7643], ["O", 0.3339, 0.9232, 0.5049], ["O", 0.5786, 0.1833, 0.8145], ["P", 0.8019, 0.7478, 0.0709], ["O", 0.4815, 0.1275, 0.4935], ["P", 0.6392, 0.0597, 0.2613], ["Hf", 0.2868, 0.3857, 0.3977], ["O", 0.9921, 0.9659, 0.8524], ["O", 0.3572, 0.1329, 0.8883], ["O", 0.3431, 0.4975, 0.0919], ["O", 0.8982, 0.8996, 0.6255], ["O", 0.544, 0.772, 0.5958], ["O", 0.7687, 0.0925, 0.9879], ["O", 0.0104, 0.5957, 0.3684], ["O", 0.8053, 0.739, 0.3722], ["O", 0.4268, 0.2947, 0.0698], ["P", 0.3732, 0.8634, 0.9482], ["O", 0.3888, 0.7824, 0.2951], ["Hf", 0.0742, 0.25, 0.1392], ["Hf", 0.2568, 0.8951, 0.3291], ["Hf", 0.7001, 0.6076, 0.3134], ["O", 0.9232, 0.3901, 0.4265], ["Hf", 0.1635, 0.5879, 0.7915], ["O", 0.0045, 0.9555, 0.3065], ["O", 0.3682, 0.7612, 0.0398], ["O", 0.8742, 0.3212, 0.8729], ["P", 0.7185, 0.533, 0.6127], ["O", 0.446, 0.4047, 0.2697], ["O", 0.0579, 0.2003, 0.8421], ["P", 0.3737, 0.3836, 0.1552], ["O", 0.3449, 0.6847, 0.4952], ["O", 0.5207, 0.6285, 0.3527], ["O", 0.6859, 0.8685, 0.789], ["O", 0.4134, 0.45, 0.5091], ["O", 0.2434, 0.9117, 0.942], ["O", 0.8308, 0.497, 0.261], ["Hf", 0.7639, 0.2343, 0.7437], ["O", 0.3968, 0.2375, 0.6977], ["O", 0.9237, 0.7401, 0.1399], ["Hf", 0.9745, 0.0539, 0.6733], ["O", 0.7622, 0.8763, 0.0767], ["O", 0.287, 0.5791, 0.3149], ["O", 0.1586, 0.7698, 0.2127], ["O", 0.674, 0.2202, 0.5842], ["O", 0.9687, 0.0856, 0.4907], ["O", 0.9312, 0.2434, 0.6483], ["O", 0.5944, 0.9402, 0.2997]]}, "run_times": ["r²SCAN and HSE06 on the channel's crystal in our DFT code (8 atoms): 26 s on 16 vCPUs (Intel Xeon).", "melt, quench and vibrations of the glass with PET-MAD, 6 runs (96 atoms): 1,953 to 2,842 s each on 4 vCPUs (AMD EPYC).", "r²SCAN relaxation of the glass in our DFT code, 6 runs (96 atoms): 174 to 412 s each on 16 vCPUs (AMD EPYC, Intel Xeon).", "levels of the glass in our DFT code, once with HSE06 and twice with dielectric-dependent PBE0, 6 runs (96 atoms): 383 to 641 s each on 16 vCPUs (AMD EPYC, Intel Xeon).", "melt and quench of the insulator on the channel with PET-MAD, 10 runs (216 atoms): 699 to 1,502 s each on 16 vCPUs (AMD EPYC, Intel Xeon).", "r²SCAN relaxation of the stack in our DFT code, 10 runs (216 atoms): 139 to 702 s each on 16 vCPUs (AMD EPYC, Intel Xeon)."]}